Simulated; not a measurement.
{"formula": "YSn2Te4", "space_group": "Cmcm", "property": "electric field gradients and quadrupole couplings", "method": {"name": "r²SCAN+rVV10", "program": "dft", "known_error": "In our tests on 74 crystals, 83 quadrupole couplings of various elements lay typically 10% from the measured ones, and within 25% four times in five, though small ones can be far off."}, "notes": ["The gradients are for atoms at rest. Vzz is the tensor's principal value of largest size. A site's number counts its element's sites in the structure's order.", "Spin–orbit coupling is left out, which can move the gradients at and beside Sn and Te. In our tests it moved some heavy elements' by next to nothing, and Bi's in Bi₂Se₃ by over half."], "caution": "Some of these results are doubtful; see the notes after them.", "structure": {"cell": {"a": 4.246, "b": 14.407, "c": 14.622}, "sites": [["Y", "4c", 0, 0.1085, 0.25], ["Sn", "8f", 0, 0.365, 0.0638], ["Te", "4a", 0, 0, 0], ["Te", "4c", 0, 0.457, 0.25], ["Te", "8f", 0, 0.2824, 0.6281]], "relaxed_in": "r²SCAN+rVV10", "starting_structure": "a calculated one from the Alexandria database"}, "values": {"sites": {"Y": {"Vzz_1e21_V_per_m2": 6.98, "asymmetry": 0.46}, "Sn": {"Vzz_1e21_V_per_m2": -6.42, "asymmetry": 0.22, "Vzz_axis": "towards a neighbouring Te"}, "Te1": {"Vzz_1e21_V_per_m2": -33.9, "asymmetry": 0.31}, "Te2": {"Vzz_1e21_V_per_m2": 27.2, "asymmetry": 0.6}, "Te3": {"Vzz_1e21_V_per_m2": 9.51, "asymmetry": 0.29}}}, "ground_state": {"method": "r²SCAN+rVV10", "program": "dft", "energy_above_hull_meV_per_atom": 86, "magnetic_order": "none"}, "notes_on_the_results": {"notes": ["By Löwdin's projections, Sn's p orbital along the axis of Vzz holds 0.71 electrons, and the two across it 0.65 each on average. These counts move charge from anions to cations, so they compare only between sites with like neighbours, and to about 0.03 electron. In our tests an imbalance of under 0.2 electron followed the gradient poorly.", "At Y, Te1, Te2 and Te3, a coarser mesh of k-points may change the gradient by up to a quarter, or by 0.04 × 10²¹ V/m² where it is small."]}, "run_times": {"this_property": ["r²SCAN+rVV10 single point with electric field gradients, 2 runs (14 atoms): 36 s (192 k-points) and 51 s (450 k-points) on 16 vCPUs (Intel Xeon).", "r²SCAN+rVV10 single point (14 atoms, 192 k-points): 40 s on 16 vCPUs (Intel Xeon).", "Together these used 34 vCPU-minutes."]}}